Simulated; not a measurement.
{"formula": "LiTlPbO4", "space_group": "Imma", "property": "effective masses", "method": {"name": "r²SCAN without spin–orbit coupling or phonons, as the bare bands' conductivity masses, averaged over each edge's carriers at 300 K", "program": "The DFT code and BoltzTraP2 26.3.1"}, "notes": ["A carrier's mass is the harmonic mean over directions.", "The distance to the next band is the least at one k-point, among the states within 0.1 eV of the edge.", "The remaining notes are on the crystal's structure and ground state.", "The gap in r²SCAN is typically 20 to 30% too narrow, by our tests."], "caution": "Some of these results are doubtful; see the notes after them.", "structure": {"cell": {"a": 6.543, "b": 6.583, "c": 9.321}, "sites": [["Li", "4e", 0, 0.25, 0.6122], ["Tl", "4a", 0, 0, 0], ["Pb", "4c", 0.25, 0.25, 0.25], ["O", "8h", 0, 0.0235, 0.2471], ["O", "8i", 0.2378, 0.25, 0.0164]], "relaxed_in": "r²SCAN", "starting_structure": "a calculated one from the Alexandria database"}, "values": {"electron_mass_mₑ": 0.33, "electron_masses_by_direction_mₑ": {"along a": 0.32, "along c": 0.33, "along b": 0.34}, "electron_density_of_states_mass_mₑ": 0.32, "effective_density_of_conduction_states_at_300_K_per_cm3": 4.6e+18, "conduction_bottom_at": "Γ", "distance_to_the_next_conduction_band_eV": 2.16, "hole_mass_mₑ": 2.4, "hole_masses_by_direction_mₑ": {"along b": 0.88, "along c": 18, "along a": 25}, "hole_density_of_states_mass_mₑ": 5.3, "effective_density_of_valence_states_at_300_K_per_cm3": 3e+20, "valence_top_at": "Γ", "distance_to_the_next_valence_band_eV": 0.05}, "ground_state": {"method": "r²SCAN", "program": "dft", "energy_above_hull_meV_per_atom": 24, "magnetic_order": "none"}, "notes_on_the_results": {"notes": ["The gap of these bands, 1.10 eV, is well under HSE06's with spin–orbit coupling, 1.96, so their edges may be other states than the real ones, or have other shapes."], "on_the_method": {"known_error": "These bands' gap is far from HSE06's, which our tests don't cover, and a light band's mass can then be off by a factor of two or more."}}, "run_times": {"this_property": ["r²SCAN single point with band energies, 2 runs (14 atoms, 48 k-points): 12 s (bands at 58 k-points) and 13 s (bands at 47 k-points) on 4 vCPUs.", "r²SCAN single point with band energies, 4 runs (14 atoms, 48 k-points): from 8 s to 24 s (both of those: bands at 320 k-points) on 16 vCPUs, summing to 57 s.", "BoltzTraP2, band interpolation and Boltzmann transport (14 atoms, 5 bands, 609 irreducible k-points): 21 s on 4 vCPUs (Intel Xeon).", "Together these used 18 vCPU-minutes."]}}